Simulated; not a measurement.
{"formula": "Rb3K2InBr6", "space_group": "C2/m", "property": "band gap under pressure", "method": {"name": "r²SCAN+rVV10, from cells of slightly less and more volume with the shape and atoms relaxed, at 0 K", "program": "dft", "known_error": "In our tests of r²SCAN on nine mostly stiff crystals without moments, the gap's dE/d ln V was on average 1.0 eV from the measured one and its dE/dP 7 meV per GPa, though a soft crystal's error per GPa can be many times that."}, "notes": ["The remaining notes are on the crystal's structure and ground state.", "The gap of a halide in r²SCAN+rVV10 is typically 25 to 35% too narrow, by our tests."], "structure": {"cell": {"a": 20.612, "b": 4.734, "c": 9.479, "beta": 102.95}, "sites": [["Rb", "2a", 0, 0, 0], ["Rb", "4i", 0.335, 0, 0.6649], ["K", "4i", 0.3327, 0, 0.1651], ["In", "2c", 0, 0, 0.5], ["Br", "4i", 0.1652, 0, 0.5933], ["Br", "4i", 0.1692, 0, 0.0779], ["Br", "4i", 0.4959, 0, 0.2538]], "relaxed_in": "r²SCAN+rVV10", "starting_structure": "a calculated one from the Alexandria database"}, "values": {"gap_slope_with_pressure_meV_per_GPa": -83.5, "gap_slope_with_log_volume_eV": 1.44, "least_direct_gap_slope_with_log_volume_eV": 1.38, "hydrostatic_bulk_modulus_GPa": 17.2}, "ground_state": {"method": "r²SCAN+rVV10", "program": "dft", "energy_above_hull_meV_per_atom": 22, "band_gap_eV": 3.45, "magnetic_order": "none"}, "notes_on_the_results": {"notes": ["With 2% less and more volume (steps of 0.02 in ln V), and the shape and atoms relaxed, the pressure changes by +0.36 and −0.33 GPa, which is a bulk modulus of 17.2 GPa. Each 1% of volume changes a by 0.35%, b by 0.34% and c by 0.32%, and the angles too.", "The r²SCAN+rVV10 gap changes by −29 meV when squeezed and by +28 meV when stretched, so dE/d ln V is 1.44 eV and dE/dP is −83.5 meV per GPa.", "The least direct gap changes by −28 meV when squeezed and by +27 meV when stretched, so its dE/d ln V is 1.38 eV and its dE/dP is −79.9 meV per GPa."]}, "run_times": {"this_property": ["r²SCAN+rVV10 relaxation in a fixed cell, 7 runs (12 atoms, 96 k-points): from 9 s to 23 s (both of those: 3 steps) on 16 vCPUs, summing to 1.7 min.", "r²SCAN+rVV10 single point with band energies, 3 runs (12 atoms, 25 k-points, bands at 27 k-points): 7 to 26 s each on 16 vCPUs (Intel Xeon), summing to 41 s.", "Together these used 38 vCPU-minutes."]}}